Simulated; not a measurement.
{"formula": "Y2IrO6", "space_group": "P2_1/c", "property": "refractive index and optical absorption", "method": {"name": "r²SCAN by independent particles, moved to HSE06's gap, without excitons, local fields, phonons or spin–orbit coupling", "program": "dft", "known_error": "We have no test on magnets, and in our tests on 54 other crystals with direct gaps over 1.2 eV, it missed the refractive index measured below the gap by 3% on average."}, "notes": ["Spin–orbit coupling, which is left out, may change the gap and this spectrum.", "The onsets share the error of HSE06's gap. In our one test on a magnet of a 4d or 5d metal HSE06's gap was about 2 eV wider than the measured one, and in 44 magnetic insulators of 3d metals it missed by 0.7 eV on average.", "Coordinates of k are in the reciprocal axes of the conventional cell.", "The remaining notes are on the crystal's structure and ground state.", "The magnetic orders were compared without spin–orbit coupling, which is strong on Ir, and can change which is lowest.", "r²SCAN can choose the wrong magnetic order, or give one to a crystal that really has none."], "caution": "Some of these results are doubtful; see the notes after them.", "structure": {"cell": {"a": 5.304, "b": 5.824, "c": 8.869, "beta": 121.13}, "sites": [["Y", "4e", 0.2963, 0.0884, 0.7573], ["Ir", "2a", 0, 0, 0], ["O", "4e", 0.0809, 0.0678, 0.2321], ["O", "4e", 0.2326, 0.7229, 0.0841], ["O", "4e", 0.3506, 0.1664, 0.0524]], "relaxed_in": "r²SCAN", "starting_structure": "a calculated one from the Alexandria database"}, "values": {"refractive_index_at_long_wavelengths": 2.42, "electronic_permittivity": 5.86, "refractive_index_at_589_nm": 3.08, "refractive_index_at_589_nm_by_polarisation": {"at 7° from a": 2.86, "along b": 3.0, "nearly perpendicular to the ab plane": 3.36}, "birefringence_at_long_wavelengths": 0.054, "birefringence_at_589_nm": 0.508, "abbe_number": null, "onset_of_direct_absorption_at_1_per_μm_eV": 1.97, "onset_above_band_gap_eV": 0.13, "onset_of_direct_absorption_at_10_per_μm_eV": 2.16, "direct_absorption_at_589_nm_per_μm": 4.9, "efficiency_of_an_ideal_solar_cell_0.5_μm_thick_by_direct_absorption_percent": 22.5}, "ground_state": {"method": "r²SCAN", "program": "dft", "energy_above_hull_meV_per_atom": 38, "magnetic_order": "antiferromagnetic"}, "notes_on_the_results": {"notes": ["Every transition is moved up by 1.17 eV, which makes the least direct gap 1.85 eV, as in HSE06. That is also its band gap, to within 0.02 eV.", "The transition across r²SCAN's least direct gap, at the zone-boundary point k = (0, 0, 0.5), is weak: its Kane energy 2|p|²/m is 0.01 eV, as a mean over polarisations. No transition at that point up to 3.0 eV higher has a mean Kane energy of 1 eV.", "The polarisations' onsets lie close together: their spread, from where one reaches 1 per μm to where all do, is 0.06 eV.", "Up to 9 eV, the mean ε₂, smoothed, has peaks of 5.3 at 2.5 eV, 7.8 at 3.8 eV, 1.5 at 5.7 eV and 5.4 at 7.6 eV.", "Light of 589 nm lies above the direct gap, so the index there is the real part of a complex one, which we haven't tested and which can change fast with the wavelength. The mean index doesn't rise from 656 nm to 486, where it is 2.79 and 2.19, so it has no Abbe number.", "Sunlight (AM1.5G) offers 18.7 mA/cm² above the band gap of 1.83 eV, of which a film 500 nm thick on a mirror, with no reflection at its front, absorbs 16.0. With only the radiative loss of a perfect absorber with that gap, a film's efficiency would be 22.5%. That is as uncertain as the absorption near the edge.", "The shift exceeds the gap that it corrects, so the strength of the absorption near the edge is uncertain. Where that absorption is strong, the index is uncertain too, even at long wavelengths. In a magnet one shift for all transitions is crude, and those within an ion's own shell, which colour many such crystals, are missing. If p, d or f levels of Ir form a band edge, spin–orbit coupling mixes them, which can brighten a weak or forbidden transition, though not one that parity forbids.", "The remaining notes are on the crystal's structure and ground state.", "Without a U, the gap in r²SCAN of a compound with moments on an open d shell can be several times too narrow."]}, "run_times": {"this_property": ["HSE06 single point with band energies (18 atoms, 36 k-points, bands at 5 k-points, spin-polarised): 39 s on 16 vCPUs (AMD EPYC).", "r²SCAN single point with independent-particle optics, 2 runs (18 atoms, 168 k-points, spin-polarised): 40 s (1 k-point for the optics, 54 empty bands) and 12 min (82 empty bands) on 16 vCPUs (AMD EPYC).", "Together these used 3.4 vCPU-hours."]}}